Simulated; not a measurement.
{"material": "amorphous Ni₆₁Si₃₉", "nominal_atomic_percent": {"Ni": 61.0, "Si": 39.0}, "how_its_cells_were_made": "The learned potential PET-MAD-S 1.6 cooled 6 melts of about 100 atoms (starting temperature 1600 to 1900 K) at 18 to 54 K/ps, with its pressure corrected to DFT's, to 45% of their starting temperature, and then to 300 K in a few ps. VASP, in r²SCAN at one k-point, without spin, then relaxed each glass's atoms and volume at 0 K. So fast a quench leaves more disorder than a real glass has, and the composition may really crystallise or unmix.", "cell": "Number 3 of 6. One cell's values scatter about the glass's.", "atoms_in_the_cell": {"Ni": 61, "Si": 39}, "structure": {"method": "A learned potential's quench, relaxed in r²SCAN by VASP.", "cubic_cell_side_angstrom": 10.391, "positions_angstrom": {"Ni": [[1.14, 7.77, 6.32], [7.31, 4.42, 4.07], [0.61, 2.75, 9.57], [9.97, 1.64, 7.28], [7.17, 6.68, 1.75], [4.93, 7.84, 9.7], [7.62, 0.76, 3.67], [1.01, 7.19, 0.12], [8.7, 2.49, 0.75], [10.38, 5.18, 9.62], [1.16, 9.02, 8.68], [4.59, 7.24, 1.78], [3.25, 6.08, 10.21], [6.09, 6.38, 7.45], [1.88, 0.01, 0.33], [5.6, 1.76, 5.51], [8.61, 5.7, 7.92], [10.33, 9.93, 5.86], [9.26, 2.7, 3.22], [3.82, 5.95, 3.86], [1.46, 4.88, 3.44], [4.51, 9.62, 5.19], [4.87, 8.55, 7.39], [8.95, 7.85, 6.48], [8.79, 8.6, 2.08], [10.2, 5.77, 5.92], [4.33, 1.9, 2.03], [3.47, 0.94, 6.74], [4.58, 4.56, 8.59], [9.91, 0.61, 9.67], [5.61, 4.57, 2.34], [1.68, 4.47, 1.02], [6.7, 8.03, 5.51], [3.38, 2.22, 8.92], [7.2, 6.93, 9.63], [3.56, 10.03, 8.92], [0.5, 1.7, 1.57], [6.3, 4.0, 6.59], [6.57, 0.63, 1.38], [2.0, 9.53, 4.57], [7.91, 10.27, 6.26], [3.32, 1.33, 4.25], [6.26, 8.85, 3.12], [1.81, 5.7, 7.69], [1.85, 2.96, 7.26], [8.11, 4.87, 0.31], [8.68, 3.75, 6.08], [10.16, 10.39, 3.4], [8.22, 9.23, 9.99], [5.84, 2.14, 8.34], [4.07, 5.3, 6.29], [8.48, 6.87, 3.98], [4.28, 9.8, 1.29], [4.08, 3.74, 0.45], [8.45, 3.13, 8.72], [10.3, 6.39, 2.29], [2.93, 3.64, 4.95], [0.44, 3.31, 5.25], [5.98, 10.04, 9.36], [6.37, 3.08, 0.25], [1.32, 8.63, 2.27]], "Si": [[7.17, 8.45, 7.91], [8.86, 0.46, 1.62], [2.31, 4.22, 9.28], [2.93, 8.38, 0.05], [9.56, 4.84, 3.93], [2.31, 6.52, 2.03], [6.12, 6.48, 3.68], [7.54, 2.02, 6.85], [2.41, 2.26, 0.62], [0.2, 8.04, 4.23], [3.66, 8.55, 3.33], [7.09, 2.79, 2.39], [3.81, 6.7, 8.06], [9.42, 9.65, 7.93], [9.1, 6.93, 0.39], [6.4, 8.64, 0.88], [1.46, 1.23, 5.68], [7.62, 1.19, 9.64], [8.37, 9.12, 4.36], [10.37, 9.14, 0.46], [6.81, 4.64, 8.83], [1.42, 2.52, 3.44], [5.77, 0.15, 7.09], [1.59, 0.89, 8.41], [2.73, 9.18, 6.84], [0.05, 7.05, 8.2], [5.37, 0.54, 3.49], [7.67, 5.86, 5.86], [10.32, 4.07, 7.6], [4.18, 3.08, 6.84], [9.97, 4.14, 1.46], [5.15, 3.93, 4.57], [4.61, 7.34, 5.49], [3.42, 3.96, 2.61], [2.05, 5.84, 5.41], [4.83, 1.32, 10.32], [9.29, 1.47, 5.1], [5.54, 5.63, 0.3], [2.27, 0.36, 2.53]]}}, "density": {"method": "The volume that VASP's r²SCAN gave after the learned potential's quench.", "known_error": "Against 31 measured amorphous metals it was 3% high on average, and its root-mean-square error in a change was 9%.", "g_per_cm3": 6.92}, "resistivity": {"method": "Calculated by the Kubo–Greenwood formula, in r²SCAN without spin, by our plane-wave PAW DFT code, at 500 eV on a shifted 3×3×3 mesh. The formula's delta function is broadened to a half-width of 0.1 eV at 1/e of its height. The conductivity is averaged over the axes. The structure is VASP's relaxed one, with no thermal motion, so the temperature enters only by the Fermi function. Spin–orbit coupling, localisation beyond the cell, and a real sample's impurities, voids and surfaces are left out.", "known_error": "It narrowly missed our bar on 93 measured amorphous metals with under 40% of Mn, Fe and Co. It was about 10% low on average, and the root-mean-square error of the logarithm was 26% (32% among films), against 53% for one constant. By a split made afterwards, the 71 that are based on transition metals give 21% against 28%, with 83% of clearly different pairs in the right order, where our bar is 85%. All ten that measure over 300 µΩ cm came out at 0.4 to 0.7 of that. Only one of the 93 held nitrogen, and none was a boride or phosphide of an early transition metal.", "at_300_k_microohm_cm": 159.0, "at_other_broadenings_microohm_cm": {"0.05 eV": 158.0, "0.2 eV": 171.0, "0.4 eV": 181.0}, "notes_on_the_results": {"cautions": ["Among the checked alloys that were calculated at 100 to 200 µΩ cm, one constant did as well as this method (22%), so a small difference from another such alloy may not be real."]}}, "density_of_states": {"method": "Our sums over the same levels, in r²SCAN without spin, by our plane-wave PAW DFT code, each broadened by exp(−x²/s²) with s = 0.15 eV, and counting both spins.", "known_error": "It wasn't checked against measurements. A measured Sommerfeld coefficient is larger than the bare one, by the electrons' coupling to vibrations and spins.", "at_the_fermi_level_per_ev_and_atom": 0.35}, "run_times": ["r²SCAN ground state and Kubo–Greenwood sums in our DFT code (100 atoms): 151 s on 16 vCPUs (AMD EPYC)."]}